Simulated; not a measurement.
{"material": "amorphous Sb₄₃Te₅₇", "family": "infrared chalcogenide glasses", "design": {"base": "Sb", "second": "Te", "second_percent": 57, "third": null, "third_percent": 0, "fourth": null, "fourth_percent": 0}, "nominal_atomic_percent": {"Sb": 43.0, "Te": 57.0}, "method": "One cell of this glass, which learned potentials quenched from the melt and DFT then relaxed. One cell's values scatter about the glass's. The melts were cooled under a load, which was chosen to bring six trial glasses near their measured densities. So fast a quench leaves more disorder than a real glass has, and the composition may really crystallise or unmix. The cells were relaxed in r²SCAN+rVV10 at one k-point, without spin, first by VASP and then more tightly by our DFT code, which moved this cell's atoms by up to 1.02 Å. The density, the neighbours, the spectrum and HSE06's levels are our DFT code's, of the cells as it left them. The moduli, the formation energy and any dielectric constant are VASP's, of the cells as VASP had left them. A cell counts as relaxed if no force is over 0.15 eV/Å. A learned potential proposes how the ions follow a strain or a field, and directions in which it slides are pinned. That can leave one cell's modulus a fifth too high. The moduli are Voigt's averages, an upper bound. Neighbours are counted within 0.4 Å of the sum of their covalent radii but not across four-membered rings, and their means are over the atoms. The mean bond length averages each kind of bond's median. The formation energy is from the elements' crystals and molecules, whose runs had their own cutoff and k-meshes, with no correction. The electrons' responses are plain r²SCAN's. The spectrum is our DFT code's, of independent electrons on a 2×2×2 mesh, with the empty bands raised by HSE06's shift. Tauc's line is fitted where α is 100,000 to 400,000 per cm. The index is at 1550 nm, from that spectrum alone. The index leaves out the defects' absorption, below the Tauc gap or under 0.25 eV in r²SCAN. From that cut up to the foot of the range of Tauc's fit, or to 0.2 eV above the cut if that is higher, ε₂ is capped by a curve of Tauc's form, (1 − cut/E)², which is scaled to meet the spectrum there, so that ε₂ falls to zero with no step. That shape is a choice. The cut, and the share of ε₂ that the cap keeps, are the whole glass's. A nearly gapless cell's index can be a fifth from the others'. The gap between a cell's HSE06 levels is left out where its gap at Γ in r²SCAN+rVV10 is under 0.25 eV, as such a cell may have a lower state with spin.", "check_against_measurements": {"summary": "Against measurements on chalcogenide films and glasses, this method's mean error, and its root-mean-square error in a change, were: density 3% low and 4% (32 cases, and 1 with no value); Young's modulus 14% low and 20% (32 cases); index 7% high and 11% (18 cases); dielectric constant κ 4% high and 24% (8 cases, and 2 with no value); Tauc gap 22% low and 29% (27 cases). Over amorphous materials of all sorts, they were 1% high and 2% for 50 bond lengths, and 1% high and 13% for 53 coordination numbers. Between like materials the Tauc gap did no better than predicting no change. There were too few cases to judge dielectric constant κ. No formation energy or thermal conductivity was compared. The check didn't have the cap on the spectrum, or our DFT code's relaxation, spectra and levels, so the errors with those are untested.", "properties": {"density": {"bar": "met", "least_change_taken_as_resolved": "10%"}, "Young's modulus": {"bar": "missed, with an error in a change of 20%, against a bar of 13% and 44% for predicting no change", "least_change_taken_as_resolved": "22%"}, "refractive index": {"bar": "missed, with an error in a change of 11%, against a bar of 3.5% and 22% for predicting no change", "least_change_taken_as_resolved": "13%"}, "mean bond length": {"bar": "missed, with an error in a change of 2.7% among films, against a bar of 2% and 22% for predicting no change", "least_change_taken_as_resolved": "4%"}, "mean coordination number": {"bar": "missed, with an error in a change of 13% (15% among films), against a bar of 10% and 69% for predicting no change", "least_change_taken_as_resolved": "17%"}}, "failed": {"Tauc gap, between like materials": "an error in a change of 29%, against a bar of 9% and 24% for predicting no change"}}, "atoms_in_the_cell": {"Sb": 44, "Te": 58}, "density_g_per_cm3": 5.787, "youngs_modulus_gpa": null, "mean_coordination": 2.647, "mean_bond_length_angstrom": 2.869, "formation_energy_ev_per_atom": 0.017, "refractive_index": 4.621, "tauc_gap_ev": 0.803, "bulk_modulus_gpa": null, "shear_modulus_gpa": null, "hse06_gap_between_levels_at_gamma_ev": null, "failures": ["It gave no response to a field. As VASP had left it, its gap in r²SCAN is under 0.25 eV, which is too narrow for a finite field."], "structure_from_the_learned_potential": {"cubic_cell_side_angstrom": 15.107, "positions_angstrom": {"Sb": [[3.303, 6.671, 14.738], [5.562, 14.972, 4.61], [7.068, 5.294, 11.582], [10.805, 7.112, 3.877], [1.436, 10.909, 10.514], [7.662, 2.452, 4.202], [14.361, 8.207, 6.17], [12.619, 7.053, 14.363], [14.717, 6.019, 4.275], [2.495, 5.14, 1.993], [8.527, 1.753, 12.046], [6.258, 12.885, 6.512], [0.115, 6.157, 13.682], [9.577, 8.42, 12.396], [14.564, 7.532, 10.046], [10.106, 4.308, 12.028], [12.333, 2.318, 14.596], [2.604, 5.489, 10.719], [14.571, 2.312, 3.243], [6.262, 6.044, 4.135], [5.463, 14.904, 14.745], [8.828, 1.568, 0.938], [1.348, 2.182, 13.713], [8.261, 2.174, 8.03], [4.044, 9.83, 8.733], [0.552, 12.163, 6.685], [8.613, 13.425, 9.41], [0.732, 0.03, 1.948], [1.506, 14.497, 4.862], [1.02, 4.655, 6.453], [12.149, 10.379, 2.31], [14.947, 10.435, 14.272], [12.729, 13.669, 11.296], [2.646, 0.785, 9.6], [4.149, 10.684, 4.404], [4.863, 11.785, 0.205], [13.534, 4.089, 7.655], [3.632, 9.474, 1.742], [6.166, 6.294, 0.036], [12.15, 14.288, 4.748], [12.159, 13.98, 1.125], [7.827, 6.076, 8.934], [7.598, 9.845, 6.509], [4.953, 13.003, 10.999]], "Te": [[11.881, 9.422, 5.22], [10.101, 4.3, 14.919], [6.436, 8.165, 2.138], [10.017, 4.339, 8.693], [6.718, 2.474, 14.426], [3.838, 11.08, 12.839], [2.621, 7.241, 3.83], [6.471, 10.813, 9.836], [6.171, 14.907, 8.623], [3.807, 13.313, 3.157], [0.006, 1.464, 10.204], [3.571, 4.252, 13.204], [12.509, 12.393, 6.836], [9.27, 11.264, 12.436], [3.412, 1.138, 5.976], [1.66, 6.973, 7.955], [5.128, 8.36, 6.562], [3.369, 0.545, 12.294], [10.231, 0.629, 9.792], [8.593, 4.888, 2.938], [14.403, 10.256, 8.834], [3.287, 3.452, 8.852], [14.401, 8.229, 1.135], [6.334, 2.781, 10.503], [1.544, 11.647, 1.069], [7.133, 13.945, 12.562], [14.851, 4.714, 11.21], [9.378, 8.336, 9.59], [14.374, 0.061, 14.409], [14.087, 12.936, 3.168], [9.876, 1.62, 5.672], [3.299, 12.369, 7.676], [9.139, 12.883, 6.692], [8.683, 7.263, 5.776], [6.546, 8.631, 13.262], [5.13, 4.158, 2.255], [13.831, 14.428, 8.76], [7.533, 10.695, 15.009], [7.074, 11.045, 3.985], [1.606, 8.492, 12.063], [12.284, 11.52, 14.636], [11.916, 1.713, 2.533], [2.891, 1.731, 0.931], [12.641, 8.802, 12.139], [6.219, 3.581, 6.342], [12.337, 4.518, 5.134], [10.295, 12.613, 2.994], [14.601, 4.027, 0.38], [11.138, 11.57, 10.225], [0.993, 10.223, 4.715], [14.401, 1.092, 5.871], [10.243, 0.016, 14.124], [5.082, 7.164, 10.868], [12.552, 6.729, 8.105], [12.362, 2.67, 11.659], [0.214, 12.748, 12.254], [7.331, 14.206, 1.66], [10.024, 8.646, 1.601]]}}, "structure_relaxed_by_dft": {"cubic_cell_side_angstrom": 15.412, "positions_angstrom": {"Sb": [[3.436, 6.835, 15.069], [5.569, 15.396, 4.176], [7.065, 5.464, 11.843], [10.902, 7.289, 3.876], [1.616, 11.05, 10.885], [7.95, 2.526, 4.438], [14.656, 8.343, 6.28], [12.744, 7.161, 14.736], [14.913, 6.102, 4.458], [2.608, 5.398, 2.073], [8.873, 1.815, 12.25], [6.605, 13.406, 6.112], [15.309, 6.105, 14.069], [9.828, 8.656, 12.545], [15.051, 7.652, 10.15], [10.363, 4.377, 12.446], [12.734, 2.351, 15.161], [2.684, 5.353, 11.292], [14.933, 2.107, 3.446], [6.203, 6.127, 4.177], [5.663, 0.148, 14.805], [9.129, 1.53, 0.943], [1.376, 2.128, 14.167], [8.547, 2.377, 8.245], [4.258, 10.159, 8.876], [0.914, 12.362, 6.812], [8.652, 13.923, 9.46], [0.886, 15.279, 2.092], [1.699, 14.757, 5.005], [0.919, 4.735, 6.596], [12.286, 10.592, 2.258], [14.946, 10.599, 14.401], [13.011, 13.842, 11.321], [2.533, 0.87, 9.892], [3.804, 9.948, 3.93], [4.893, 12.159, 0.186], [13.705, 4.231, 7.774], [3.22, 9.945, 1.084], [6.283, 6.618, 0.17], [12.384, 14.348, 5.066], [12.361, 14.26, 1.271], [8.031, 6.211, 9.214], [8.035, 10.081, 6.515], [5.06, 13.417, 11.175]], "Te": [[12.191, 9.514, 5.151], [10.476, 4.248, 15.372], [6.44, 8.375, 2.35], [10.293, 4.549, 9.115], [7.108, 2.63, 14.766], [3.977, 11.504, 13.026], [2.957, 7.167, 4.262], [6.6, 11.213, 10.042], [6.361, 15.365, 8.645], [3.816, 13.314, 3.448], [15.243, 1.381, 10.285], [3.743, 4.261, 13.725], [12.873, 12.35, 7.027], [9.601, 11.482, 12.441], [3.614, 1.101, 6.036], [1.656, 7.043, 8.077], [5.618, 8.65, 6.919], [3.216, 0.448, 12.575], [10.477, 0.728, 9.988], [8.59, 4.909, 3.01], [14.976, 10.318, 9.031], [3.388, 3.502, 9.282], [14.453, 8.532, 1.153], [6.592, 2.866, 10.761], [1.257, 11.962, 0.814], [7.245, 14.249, 12.755], [14.825, 4.666, 11.662], [9.458, 8.563, 9.758], [14.755, 0.037, 14.867], [14.287, 13.233, 3.268], [10.254, 1.952, 5.907], [3.533, 12.65, 7.824], [9.336, 13.505, 6.747], [8.83, 7.426, 5.8], [6.603, 8.861, 13.702], [5.132, 4.193, 2.359], [14.084, 14.484, 8.798], [7.449, 10.927, 15.338], [7.44, 11.402, 4.063], [1.543, 8.72, 12.425], [12.4, 11.888, 14.921], [12.257, 1.674, 2.638], [2.926, 1.709, 1.046], [12.758, 8.758, 12.397], [6.405, 3.602, 6.515], [12.574, 4.646, 5.229], [10.429, 12.98, 3.029], [14.934, 4.095, 0.63], [11.389, 11.768, 10.279], [1.059, 10.61, 4.594], [14.622, 0.986, 6.005], [10.637, 0.098, 14.421], [4.918, 7.032, 10.871], [12.92, 6.953, 8.198], [12.675, 2.8, 12.017], [0.125, 12.899, 12.443], [7.363, 14.565, 1.456], [10.09, 8.916, 1.652]]}}, "structure_as_vasp_had_left_it": {"cubic_cell_side_angstrom": 15.399, "positions_angstrom": {"Sb": [[3.364, 6.76, 15.124], [5.592, 15.332, 4.559], [7.078, 5.38, 11.813], [10.833, 7.251, 4.015], [1.523, 11.021, 10.862], [7.959, 2.595, 4.245], [14.643, 8.444, 6.269], [12.772, 7.175, 14.74], [15.106, 6.24, 4.428], [2.592, 5.252, 2.129], [8.856, 1.792, 12.189], [6.388, 13.283, 6.491], [15.337, 6.148, 14.012], [9.827, 8.587, 12.512], [14.882, 7.641, 10.189], [10.352, 4.361, 12.329], [12.683, 2.389, 15.071], [2.626, 5.471, 11.089], [14.85, 2.219, 3.347], [6.07, 6.178, 4.119], [5.66, 0.005, 14.835], [9.081, 1.449, 0.918], [1.47, 2.209, 14.061], [8.544, 2.311, 8.103], [4.183, 10.063, 8.98], [0.683, 12.35, 6.844], [8.706, 13.79, 9.517], [0.821, 15.317, 1.997], [1.491, 14.774, 5.063], [1.077, 4.879, 6.581], [12.371, 10.553, 2.353], [15.12, 10.596, 14.516], [12.987, 13.886, 11.361], [2.647, 0.874, 9.857], [4.145, 10.824, 4.287], [4.977, 12.056, 0.133], [13.834, 4.24, 7.706], [3.614, 9.849, 1.558], [6.254, 6.496, 0.094], [12.347, 14.4, 4.946], [12.374, 14.211, 1.15], [7.981, 6.178, 9.165], [7.749, 10.07, 6.553], [5.072, 13.272, 11.225]], "Te": [[12.145, 9.541, 5.264], [10.446, 4.301, 15.227], [6.474, 8.343, 2.2], [10.231, 4.508, 8.926], [7.064, 2.543, 14.698], [3.939, 11.314, 13.034], [2.987, 7.229, 4.077], [6.608, 11.086, 10.051], [6.311, 15.222, 8.736], [3.834, 13.53, 3.262], [15.355, 1.433, 10.321], [3.664, 4.314, 13.595], [12.789, 12.505, 7.025], [9.545, 11.426, 12.496], [3.463, 1.14, 6.044], [1.696, 7.107, 8.235], [5.311, 8.63, 6.828], [3.337, 0.478, 12.552], [10.469, 0.67, 9.938], [8.6, 5.047, 2.958], [14.817, 10.354, 9.062], [3.465, 3.523, 9.196], [14.591, 8.467, 1.142], [6.567, 2.828, 10.682], [1.455, 11.875, 0.957], [7.288, 14.167, 12.739], [14.822, 4.697, 11.587], [9.494, 8.498, 9.707], [14.754, 0.017, 14.86], [14.31, 13.25, 3.205], [10.229, 1.919, 5.756], [3.253, 12.619, 8.163], [9.212, 13.327, 6.737], [8.699, 7.455, 5.872], [6.623, 8.769, 13.627], [5.184, 4.138, 2.336], [14.038, 14.637, 8.841], [7.567, 10.838, 15.234], [7.137, 11.316, 4.03], [1.492, 8.627, 12.405], [12.467, 11.756, 14.95], [12.174, 1.69, 2.552], [2.967, 1.677, 0.961], [12.77, 8.823, 12.409], [6.404, 3.548, 6.401], [12.799, 4.606, 5.114], [10.529, 12.885, 3.08], [14.939, 4.087, 0.58], [11.359, 11.783, 10.33], [1.021, 10.599, 4.7], [14.676, 1.096, 5.951], [10.608, 0.085, 14.304], [4.964, 7.097, 10.948], [12.878, 6.9, 8.141], [12.643, 2.77, 11.888], [0.148, 12.943, 12.434], [7.395, 14.543, 1.527], [10.159, 8.866, 1.742]]}}, "notes_on_the_results": {"why_null": "Values of hse06_gap_between_levels_at_gamma_ev that aren't known to be sound are left out. Values of youngs_modulus_gpa, bulk_modulus_gpa and shear_modulus_gpa that aren't known to be sound are left out."}, "run_times": ["melt and quench on a learned NEP in LAMMPS, and an anneal on PET-MAD-S 1.6, 6 runs (98 to 102 atoms): 1,034 to 1,215 s each on 4 vCPUs (AMD EPYC).", "r²SCAN+rVV10 relaxation in our DFT code, 6 runs (98 to 102 atoms): 55 to 194 s each on 8 vCPUs (AMD EPYC).", "r²SCAN optical spectrum and HSE06 levels in our DFT code, 6 runs (98 to 102 atoms): 120 to 310 s each on 16 vCPUs (AMD EPYC, Intel Xeon)."]}